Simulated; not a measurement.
{"formula": "SrBiCuS3", "space_group": "P2_1/m", "property": "spin–orbit splittings at the band edges", "method": {"name": "r²SCAN with spin–orbit coupling", "program": "dft", "known_error": "In our tests on 11 semiconductors with no atom heavier than tellurium, r²SCAN's split-off energies were typically 5% under the measured ones (in Carrier and Wei, arXiv:cond-mat/0403409), while its gaps are usually too narrow, and its spin splittings have had only one test against measurement (Sakano et al., arXiv:1205.3005)."}, "notes": ["The bands, and so the gap, were made self-consistent with spin–orbit coupling, with no atom moved.", "The crystal has an inversion, which with time reversal keeps every level twofold, so no band's spins are split.", "Coordinates of k are in the reciprocal axes of the conventional cell.", "The remaining notes are on the crystal's structure and ground state.", "The ground state's two gaps alone don't show whether spin–orbit coupling has inverted the bands.", "r²SCAN puts Cu's and Ag's filled d levels too high, so such a compound's gap is typically 0.6 to 1.1 eV too narrow, and can close.", "With spin–orbit coupling a gap in r²SCAN is usually too narrow, unless the bands are inverted, so it needn't be nearer the real one than the gap without."], "caution": "Some of these results are doubtful; see the notes after them.", "structure": {"cell": {"a": 8.471, "b": 3.974, "c": 8.665, "beta": 102.6}, "sites": [["Sr", "2e", 0.178, 0.25, 0.2358], ["Bi", "2e", 0.6661, 0.25, 0.1688], ["Cu", "2e", 0.08, 0.25, 0.5825], ["S", "2e", 0.1057, 0.25, 0.8637], ["S", "2e", 0.5728, 0.25, 0.8331], ["S", "2e", 0.7949, 0.25, 0.4936]], "relaxed_in": "r²SCAN", "starting_structure": "a calculated one from the Alexandria database"}, "values": {"r²SCAN_gap_without_the_coupling_eV": 1.19, "r²SCAN_gap_with_the_coupling_eV": 0.54, "valence_top_at": "zone-boundary point k = (0, 0, 0.5)", "conduction_bottom_at": "zone-boundary point k = (0.5, 0, 0)", "valence_spin_splitting_meV": 0, "valence_spin_splitting_coefficient_α_eV_Å": 0, "conduction_spin_splitting_meV": 0, "conduction_spin_splitting_coefficient_α_eV_Å": 0}, "ground_state": {"method": "r²SCAN", "program": "dft", "energy_above_hull_meV_per_atom": 15, "magnetic_order": "none"}, "notes_on_the_results": {"notes": ["In so narrow a gap the coupling may have inverted the bands, which this calculation doesn't check.", "Without the coupling, the conduction edge at the zone-boundary point k = (0.5, 0, −0.5) has three levels within 757 meV. With it, the second pair of levels there lies 612 meV higher than the first, and the third 1.44 eV higher. The closest fit to one threefold level has a split-off energy of 1.00 eV, with the reverse of the coupling's sign in p orbitals. That doesn't count as a value, since levels so far apart may be unrelated, and fit by chance.", "Without the coupling, the valence edge isn't a threefold level that lies clear of the other bands, so it gets no split-off energy.", "The remaining notes are on the crystal's structure and ground state.", "The crystal lies 15 meV per atom above another structure of this formula, one built by analogy with a form of SrLaCuS₃, in space group Pnma."]}, "run_times": {"this_property": ["r²SCAN+SOC single point with band energies (12 atoms, 36 k-points, with a search for the band edges over many further k-points): 14 s on 16 vCPUs (AMD EPYC)."]}}